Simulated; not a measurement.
{"material": "P6₃/mmc Cr₂AlC(0001) on P6₃/mmc Ti₃Al(0001)", "family": "joints between two conductors", "design": {"substrate": "Ti3Al", "film": "Cr2AlC", "fit": 1}, "method": "One abrupt interface between two stoichiometric slabs in vacuum, at 0 K, with the film strained to the substrate. Indices are on the axes of each space group's standard setting. Each crystal was relaxed beforehand in r²SCAN+rVV10 in VASP. The learned potential PET-MAD ranked its faces and endings, and with D3 chose the arrangement, and but for magnetic metals and some other magnets set the film's thinning and inner displacements and each slab's far face, which DFT holds as they are. r²SCAN+rVV10 in our DFT code (PAW, 480 eV, dipole correction) relaxed up to 6 Å on each side of the interface, and the same atoms of each slab alone, for up to three pairs of endings. The values are those of the pair with the highest work of separation less the cost of its two cuts, which is the potential's less what the bare slabs gain in DFT.", "check_against_measurements": {"summary": "The works were compared with published values for 30 pairs. The 6 pairs of solid elements, whose values rest on estimated surface energies, were 0.27 J/m² off (root mean square), but the 24 of a metal on a carbide, nitride or boride, mostly measured as liquid drops and then raised by 28% (the median by which the solid metals' calculated surface energies exceed their liquids' measured surface tensions), were 1.3 J/m² too high on average, and their differences hardly beat predicting none (1.15 against 1.26 J/m²). The work functions of 41 faces, nearly all of elements, were 0.31 eV off, and 0.11 eV too low on average. Works between other compounds, and the distance, are unchecked. About a fifth of the library was added after this comparison: most of its magnets, ordered alloys and semimetals, every crystal of over 24 atoms, and those with Pr, Nd or a noble gas.", "properties": {"work of separation": {"bar": "missed, with an error in a change of 1.18 J/m², against a bar of 0.45 and 1.44 for predicting no change", "least_change_taken_as_resolved": "1.45 J/m²"}, "contact potential": {"bar": "missed, with an error in a change of 0.41 eV, against a bar of 0.30 and 0.82 for predicting no change", "least_change_taken_as_resolved": "0.45 eV"}}}, "warnings": ["Cr₂AlC is taken to have no magnetic order, and so has no spin here, whether or not r²SCAN would give it a moment.", "Nothing tests how far the two crystals would react in time, or whether this interface could be grown. Other faces, endings or oxygen contents can give very different values."], "substrate": {"formula": "Ti3Al", "space_group": "P6_3/mmc", "lattice_lengths_A": [5.74, 5.74, 4.624], "face": "(0001)", "cells_in_the_ending": 1, "outer_planes_before_relaxing": "Ti₃Al, Ti₃Al at 2.3 Å", "on_the_relaxed_bare_face": "each element's outermost atom lies at a depth of 0.0 Å for Al and 0.1 Å for Ti", "bare_work_function_eV": 4.36}, "film": {"formula": "Cr2AlC", "space_group": "P6_3/mmc", "lattice_lengths_A": [2.824, 2.824, 12.603], "face": "(0001)", "cells_in_the_ending": 1, "outer_planes_before_relaxing": "Cr, C at 1.1 Å, Cr at 2.1 Å", "on_the_relaxed_bare_face": "each element's outermost atom lies at a depth of 0.0 Å for Cr, 1.0 Å for C and 4.1 Å for Al", "note": "The lattice lengths are the unstrained crystal's, and the bare levels the strained film's.", "bare_work_function_eV": 4.68}, "fit": "4 cells of Cr₂AlC(0001) on 1 of Ti₃Al(0001), with [2-1-10] along [11-20], in 28.5 Å² and 52 atoms; the film is strained by +1.6% and +1.6% in the plane and −1.4% along its normal", "values": {"work_of_separation_J_per_m2": 5.47, "shortest_distance_across_A": 2.7, "contact_potential_eV": 0.32}, "standard_errors": {}, "definitions": {"work_of_separation_J_per_m2": "The energy to part the interface into two relaxed slabs, with the film still strained.", "shortest_distance_across_A": "The shortest distance between an atom of the substrate and one of the film.", "contact_potential_eV": "The film's work function less the substrate's, on the bare faces that join."}, "search": ["the learned potential PET-MAD, with D3's dispersion, relaxed 32 placings of 2 pairs of endings, and has a work of separation of 5.58 J/m² for this one", "Ti₃Al ends, before relaxing and in one cell of its face, in Ti₃Al, Ti₃Al at 2.3 Å", "Cr₂AlC ends, before relaxing and in one cell of its face, in Cr, C at 1.1 Å, Cr at 2.1 Å"], "other_endings": ["in the same DFT with Cr₂AlC ending in Al, Cr at 2.1 Å, which ranks 0.79 J/m² behind: contact potential +0.15 eV and work of separation 4.61 J/m², with a bare work function of 4.51 eV for Cr₂AlC and Al–Al nearest across (its joined cell's furthest atom, of Ti, moved 0.06 Å)"], "bonding": "shortest distance across 2.70 Å (Cr–Al, the film's atom first); contacts within 1.17 times their covalent radii and 0.7 Å of both atoms' shortest: Cr–Al 10.5 per nm² at 2.70–2.71 Å, Cr–Ti 31.5 per nm² at 2.70–2.76 Å", "structure": {"cell_A": [[5.74, 0.0, 0.0], [-2.87, 4.971, 0.0], [0.0, 0.0, 35.84]], "symbols": "Ti Ti Ti Al Ti Ti Ti Al Ti Ti Ti Al Ti Ti Ti Al Ti Ti Ti Al Al Cr C Cr Al Cr C Cr Al Cr C Cr Al Cr C Cr Al Cr C Cr Al Cr C Cr Al Cr C Cr Al Cr C Cr", "substrate_atoms": 20, "positions_from_the_learned_potential_A": [[1.52, 0.87, 7.04], [2.87, 3.21, 7.03], [4.21, 0.88, 7.03], [-0.0, 3.31, 6.93], [1.42, 4.13, 9.26], [0.0, 1.68, 9.26], [-1.41, 4.13, 9.26], [2.87, 1.66, 9.31], [1.46, 0.85, 11.6], [2.87, 3.28, 11.6], [4.28, 0.85, 11.6], [-0.0, 3.31, 11.6], [1.41, 4.13, 13.89], [0.0, 1.7, 13.89], [-1.4, 4.13, 13.89], [2.87, 1.66, 13.89], [1.44, 0.83, 16.19], [2.87, 3.3, 16.2], [4.3, 0.83, 16.2], [-0.0, 3.32, 16.24], [2.87, 3.31, 28.91], [1.44, 2.48, 26.76], [1.43, 4.14, 25.72], [2.87, 3.31, 24.66], [1.44, 2.48, 22.58], [2.87, 3.31, 20.48], [1.43, 4.14, 19.43], [1.43, 2.49, 18.35], [-0.0, 3.31, 28.91], [4.31, 2.48, 26.76], [-1.44, 4.14, 25.72], [0.0, 3.31, 24.66], [4.3, 2.48, 22.58], [0.0, 3.32, 20.5], [-1.43, 4.14, 19.43], [-1.43, 2.49, 18.36], [4.3, 0.83, 28.91], [-0.0, 4.97, 26.76], [2.87, 1.65, 25.72], [4.31, 0.82, 24.66], [-0.0, 4.97, 22.58], [4.3, 0.84, 20.48], [2.87, 1.66, 19.4], [0.0, 4.97, 18.36], [1.43, 0.83, 28.91], [2.87, 4.97, 26.76], [-0.0, 1.65, 25.72], [1.44, 0.82, 24.66], [2.87, 4.97, 22.57], [1.44, 0.83, 20.48], [0.0, 1.66, 19.43], [-0.0, 0.0, 18.38]], "relaxed_positions_A": [[1.52, 0.87, 7.04], [2.87, 3.21, 7.03], [4.21, 0.88, 7.03], [-0.0, 3.31, 6.93], [1.42, 4.13, 9.26], [0.0, 1.68, 9.26], [-1.41, 4.13, 9.26], [2.87, 1.66, 9.31], [1.46, 0.85, 11.6], [2.87, 3.28, 11.6], [4.28, 0.85, 11.6], [0.0, 3.31, 11.6], [1.4, 4.13, 13.89], [-0.0, 1.69, 13.89], [-1.41, 4.13, 13.89], [2.87, 1.66, 13.9], [1.45, 0.84, 16.22], [2.86, 3.29, 16.22], [4.28, 0.84, 16.22], [-0.0, 3.32, 16.24], [2.87, 3.32, 28.87], [1.44, 2.48, 26.72], [1.44, 4.14, 25.68], [2.88, 3.31, 24.62], [1.44, 2.48, 22.55], [2.88, 3.3, 20.48], [1.44, 4.14, 19.43], [1.44, 2.48, 18.37], [0.0, 3.32, 28.87], [4.31, 2.48, 26.72], [-1.43, 4.14, 25.68], [0.01, 3.31, 24.62], [4.31, 2.48, 22.55], [0.01, 3.31, 20.49], [-1.43, 4.14, 19.43], [-1.43, 2.48, 18.37], [4.31, 0.83, 28.87], [0.0, 4.97, 26.72], [2.87, 1.66, 25.68], [4.31, 0.83, 24.62], [0.0, 4.97, 22.55], [4.31, 0.83, 20.48], [2.88, 1.66, 19.4], [0.01, 4.97, 18.37], [1.44, 0.83, 28.87], [2.87, 4.97, 26.72], [0.0, 1.66, 25.68], [1.44, 0.83, 24.62], [2.87, 4.97, 22.55], [1.45, 0.83, 20.48], [0.01, 1.66, 19.43], [0.01, -0.0, 18.41]], "largest_force_eV_per_A": 0.02}, "run_times": ["structure search with the learned potential PET-MAD and D3 (52 atoms): 68 s on 16 vCPUs (Intel Xeon).", "r²SCAN+rVV10 relaxation of a slab in our DFT code, 5 runs (20 to 52 atoms): 25 to 129 s each on 16 vCPUs (AMD EPYC, Intel Xeon).", "r²SCAN+rVV10 single point of a slab in our DFT code, 5 runs (20 to 52 atoms): 34 to 142 s each on 16 vCPUs (AMD EPYC)."]}